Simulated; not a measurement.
{"material": "amorphous Ta₂Zr₂O₉ on InAlAs₂", "family": "amorphous insulators on silicon, germanium and other cubic channels", "design": {"channel": "InAlAs2", "host": "Ta", "guest": "Zr", "share": 0.5, "nitrogen": 0}, "what": "one periodic stack of amorphous Ta₂Zr₂O₉ and InAlAs₂(001), with two interfaces", "formula": "Al24In24Ta20Zr20As40O102", "method": "A stack is periodic, with two abrupt interfaces on InAlAs₂(001), and has no native oxide, interlayer, hydrogen or fixed charge. Both of the channel's faces end in Al and In. The insulator has just enough extra anions to take the electrons of the faces' cut bonds. The channel is an unstrained, ordered cell of eight atoms, and not a random alloy. The insulator was melted and quenched between the faces by the learned potential PET-MAD, with every mass set to 25 u, under restraints that keep the channel whole, its back bonds free of anions, the anions apart and the film unpolarised. Then r²SCAN relaxed it for up to about eight steps at one k-point, with the channel's inner planes held, and lined up the two sides by the potentials at their atoms. The insulator's edges are medians over 6 cells of the glass alone, which PET-MAD quenched and r²SCAN relaxed. They are from PBE0 with 1/ε∞ of exact exchange, in one snapshot of PET-MAD's zero-point and 300 K vibrations. The channel's edges are HSE06's at r²SCAN's lattice, with the valence edge raised as spin–orbit coupling raises r²SCAN's. The code is our DFT code, but for the channel's lattice and spin–orbit shift and the glass's ε∞, which are VASP's.", "check_against_measurements": {"summary": "This method failed its check, against internal photoemission from one group on 12 channels and photoemission from seven groups on silicon. Between channels, a change in the insulator's conduction edge over the channel's valence edge was 0.68 eV off (root mean square), where 0.5 was allowed and predicting no change gives 0.70. A change of insulator was 0.69 eV off for electrons, against 0.64, and 0.87 for holes, against 0.92. Without silica, both were about twice as far off as predicting no change. Against internal photoemission, the conduction edges of insulators other than silica lay 0.5 eV too low on silicon, on average, and 0.5 eV too high on germanium. Barriers for holes were 0.7 eV too high on average, and Al₂O₃'s and HfO₂'s on silicon 0.9 to 2.3 eV too high. Nine of the alloy channels weren't compared, SiGe among them. The channel's gap, which the barrier for electrons subtracts, is unchecked, as are the density, the permittivity and the bonds.", "properties": {}}, "caveats": ["The potential feels no long-range field, and it sets where the ions near the interface end up, and so the interface's dipole. Melting eight pairs again in r²SCAN moved their mean barriers by up to 0.7 eV, and the standard errors leave that out.", "A stack has a gap if r²SCAN gives it over 0.3 eV at its one k-point. The others are averaged in, and the mean is unsound if they are the majority.", "By our own rule, a cell is partly crystallised if its cations' strongest Bragg peak is over half a perfect crystal's. Glassy ones have 0.15 to 0.4 of it, and some lie between.", "The hybrid's gaps of these glasses can miss those of real films by about 2 eV either way. Silica's is 9.9 eV against a measured 8.9 (Afanas'ev and Stesmans, 2000)."], "this_stack": {"electron_barrier_ev": 1.03, "hole_barrier_ev": 3.161, "r2scan_gap_at_one_k_point_ev": 1.829}, "mean_of_all_stacks": {"electron_barrier_ev": 1.15, "hole_barrier_ev": 3.04, "percent_with_a_gap": 100.0}, "partly_crystallised": false, "strongest_bragg_peak_of_the_cations": 0.211, "mean_atom_of_the_channel_faces": {"bonds_to_insulator_anions": 2.125, "bonds_to_insulator_cations": 0.125, "bonds_along_the_face": 0.0, "share_with_under_four_bonds": 0.062}, "largest_force_left_ev_angstrom": 0.075, "quench_ps": 13.8, "structure_from_learned_potential": {"lattice_angstrom": [[11.771, 0.0, 0.0], [0.0, 11.771, 0.0], [0.0, 0.0, 31.337]], "sites_fractional": [["Al", 0.9813, 0.0027, 0.47], ["In", 0.2584, 0.2448, 0.4576], ["Al", 0.0557, 0.5096, 0.496], ["In", 0.2531, 0.7584, 0.4613], ["Al", 0.5234, 0.9979, 0.4622], ["In", 0.7025, 0.2221, 0.4666], ["Al", 0.5022, 0.5308, 0.4887], ["In", 0.7256, 0.714, 0.467], ["As", 0.109, 0.3858, 0.4288], ["As", 0.395, 0.117, 0.4171], ["As", 0.0983, 0.8763, 0.4228], ["As", 0.394, 0.6239, 0.4223], ["As", 0.6008, 0.3842, 0.4242], ["As", 0.8772, 0.1347, 0.4238], ["As", 0.6278, 0.8657, 0.4168], ["As", 0.8939, 0.6086, 0.428], ["Al", 0.9988, 0.2549, 0.3778], ["In", 0.2431, 0.9951, 0.3753], ["Al", 0.9888, 0.741, 0.3773], ["In", 0.2508, 0.5026, 0.3773], ["Al", 0.5046, 0.2563, 0.3744], ["In", 0.7558, 0.0035, 0.3744], ["Al", 0.5004, 0.7482, 0.3744], ["In", 0.7509, 0.497, 0.3781], ["As", 0.1142, 0.125, 0.3287], ["As", 0.3858, 0.375, 0.3287], ["As", 0.1142, 0.625, 0.3287], ["As", 0.3858, 0.875, 0.3287], ["As", 0.6142, 0.125, 0.3287], ["As", 0.8858, 0.375, 0.3287], ["As", 0.6142, 0.625, 0.3287], ["As", 0.8858, 0.875, 0.3287], ["Al", 0.0, 0.0, 0.2817], ["In", 0.25, 0.25, 0.2817], ["Al", 0.0, 0.5, 0.2817], ["In", 0.25, 0.75, 0.2817], ["Al", 0.5, 0.0, 0.2817], ["In", 0.75, 0.25, 0.2817], ["Al", 0.5, 0.5, 0.2817], ["In", 0.75, 0.75, 0.2817], ["As", 0.1142, 0.375, 0.2348], ["As", 0.3858, 0.125, 0.2348], ["As", 0.1142, 0.875, 0.2348], ["As", 0.3858, 0.625, 0.2348], ["As", 0.6142, 0.375, 0.2348], ["As", 0.8858, 0.125, 0.2348], ["As", 0.6142, 0.875, 0.2348], ["As", 0.8858, 0.625, 0.2348], ["Al", 0.0, 0.25, 0.1878], ["In", 0.25, 0.0, 0.1878], ["Al", 0.0, 0.75, 0.1878], ["In", 0.25, 0.5, 0.1878], ["Al", 0.5, 0.25, 0.1878], ["In", 0.75, 0.0, 0.1878], ["Al", 0.5, 0.75, 0.1878], ["In", 0.75, 0.5, 0.1878], ["As", 0.1142, 0.125, 0.1409], ["As", 0.3858, 0.375, 0.1409], ["As", 0.1142, 0.625, 0.1409], ["As", 0.3858, 0.875, 0.1409], ["As", 0.6142, 0.125, 0.1409], ["As", 0.8858, 0.375, 0.1409], ["As", 0.6142, 0.625, 0.1409], ["As", 0.8858, 0.875, 0.1409], ["Al", 0.9996, 0.0045, 0.092], ["In", 0.2545, 0.2474, 0.0931], ["Al", 0.998, 0.5028, 0.0953], ["In", 0.2519, 0.7487, 0.094], ["Al", 0.5011, 0.0018, 0.0957], ["In", 0.7502, 0.2532, 0.0932], ["Al", 0.5039, 0.4915, 0.0934], ["In", 0.7506, 0.7539, 0.0942], ["As", 0.1192, 0.3835, 0.0519], ["As", 0.4034, 0.1339, 0.0472], ["As", 0.128, 0.8864, 0.0452], ["As", 0.385, 0.614, 0.0502], ["As", 0.6186, 0.3734, 0.0434], ["As", 0.884, 0.1313, 0.0444], ["As", 0.6136, 0.8809, 0.0485], ["As", 0.8919, 0.6335, 0.0474], ["Al", 0.9945, 0.28, 0.0042], ["In", 0.318, 0.9644, 0.0071], ["Al", 0.027, 0.7439, 0.0028], ["In", 0.2244, 0.525, 0.0019], ["Al", 0.5039, 0.2522, 0.9885], ["In", 0.71, 0.0407, 0.0034], ["Al", 0.5096, 0.7332, 0.0073], ["In", 0.7373, 0.5266, 0.0035], ["O", 0.0059, 0.1742, 0.7715], ["Ta", 0.1167, 0.1707, 0.5394], ["O", 0.6669, 0.567, 0.8532], ["O", 0.7504, 0.2662, 0.5346], ["Zr", 0.6894, 0.3916, 0.8345], ["O", 0.0624, 0.4257, 0.8101], ["Zr", 0.6304, 0.6382, 0.9124], ["Zr", 0.4613, 0.072, 0.6008], ["Ta", 0.8664, 0.8732, 0.916], ["O", 0.5657, 0.0565, 0.7806], ["O", 0.1765, 0.6258, 0.8633], ["O", 0.0914, 0.0877, 0.4892], ["O", 0.8584, 0.5297, 0.7151], ["O", 0.4395, 0.295, 0.6709], ["Ta", 0.3916, 0.4088, 0.9297], ["O", 0.5144, 0.2123, 0.5709], ["Ta", 0.5495, 0.5993, 0.6231], ["O", 0.4594, 0.5433, 0.6709], ["O", 0.4079, 0.0067, 0.949], ["Ta", 0.4319, 0.0194, 0.7512], ["O", 0.9962, 0.8244, 0.7623], ["O", 0.7492, 0.7262, 0.7343], ["O", 0.7058, 0.6166, 0.6203], ["O", 0.8448, 0.7943, 0.6007], ["Zr", 0.034, 0.3154, 0.66], ["O", 0.8279, 0.9609, 0.8617], ["Zr", 0.6829, 0.6555, 0.7949], ["Zr", 0.1614, 0.4615, 0.8677], ["Zr", 0.7696, 0.3914, 0.7294], ["O", 0.6833, 0.2828, 0.6243], ["O", 0.9358, 0.4023, 0.9809], ["O", 0.7032, 0.9007, 0.6854], ["Ta", 0.067, 0.8707, 0.7053], ["O", 0.0642, 0.5895, 0.7433], ["Zr", 0.9555, 0.2933, 0.8225], ["Ta", 0.7943, 0.8866, 0.5519], ["O", 0.1288, 0.3313, 0.7312], ["O", 0.9165, 0.0129, 0.6978], ["O", 0.1025, 0.216, 0.6036], ["O", 0.5078, 0.5074, 0.9207], ["O", 0.5514, 0.0916, 0.6531], ["O", 0.7509, 0.4598, 0.5687], ["O", 0.4011, 0.3745, 0.9887], ["Ta", 0.0474, 0.1626, 0.9133], ["O", 0.9303, 0.4977, 0.5284], ["O", 0.1318, 0.0278, 0.5701], ["Zr", 0.6798, 0.9774, 0.8201], ["O", 0.3322, 0.9655, 0.7897], ["O", 0.3758, 0.5128, 0.5181], ["O", 0.8264, 0.013, 0.784], ["O", 0.4586, 0.9196, 0.5761], ["O", 0.607, 0.1505, 0.9682], ["Ta", 0.6031, 0.2381, 0.67], ["Ta", 0.4377, 0.4193, 0.7073], ["O", 0.3086, 0.0675, 0.6293], ["O", 0.8111, 0.2986, 0.7845], ["O", 0.7613, 0.758, 0.9106], ["O", 0.7082, 0.1981, 0.7135], ["O", 0.2198, 0.8156, 0.915], ["Ta", 0.382, 0.3211, 0.8199], ["O", 0.9912, 0.2685, 0.5268], ["O", 0.8508, 0.4018, 0.8606], ["O", 0.8914, 0.9473, 0.5099], ["Ta", 0.1614, 0.4672, 0.7582], ["O", 0.66, 0.8182, 0.8158], ["O", 0.8133, 0.7234, 0.5278], ["O", 0.2397, 0.6161, 0.6003], ["O", 0.2681, 0.4488, 0.8067], ["O", 0.4379, 0.3418, 0.7625], ["O", 0.9844, 0.8123, 0.8717], ["Zr", 0.789, 0.1259, 0.8971], ["O", 0.9861, 0.6191, 0.609], ["O", 0.1913, 0.1219, 0.8944], ["O", 0.2432, 0.2055, 0.8013], ["O", 0.149, 0.9874, 0.7312], ["O", 0.7702, 0.5064, 0.9356], ["O", 0.3081, 0.3629, 0.8763], ["Ta", 0.1522, 0.0698, 0.6283], ["O", 0.5657, 0.6671, 0.4995], ["O", 0.9235, 0.3463, 0.6104], ["O", 0.1523, 0.4583, 0.5365], ["O", 0.6089, 0.091, 0.488], ["Ta", 0.4816, 0.8011, 0.5345], ["O", 0.4798, 0.8987, 0.7176], ["O", 0.1409, 0.6372, 0.4966], ["O", 0.1232, 0.6576, 0.9759], ["O", 0.8617, 0.6529, 0.796], ["O", 0.6887, 0.4789, 0.7772], ["O", 0.1172, 0.1652, 0.6788], ["Ta", 0.9037, 0.4216, 0.9215], ["O", 0.0504, 0.325, 0.8867], ["Zr", 0.968, 0.9199, 0.8183], ["Zr", 0.8381, 0.6196, 0.5784], ["Ta", 0.2509, 0.5828, 0.541], ["Ta", 0.6115, 0.3436, 0.5648], ["O", 0.1605, 0.7539, 0.6875], ["Ta", 0.6002, 0.7888, 0.7117], ["Zr", 0.2652, 0.0596, 0.8408], ["O", 0.3437, 0.131, 0.7257], ["O", 0.9364, 0.1547, 0.8585], ["Zr", 0.4866, 0.1004, 0.9034], ["O", 0.0675, 0.9412, 0.6472], ["O", 0.2556, 0.2255, 0.5249], ["O", 0.3997, 0.8095, 0.9827], ["O", 0.8748, 0.2477, 0.9297], ["O", 0.6271, 0.0319, 0.8789], ["O", 0.4581, 0.2554, 0.9301], ["O", 0.5061, 0.7444, 0.9013], ["Zr", 0.8382, 0.91, 0.652], ["O", 0.2492, 0.4872, 0.9362], ["O", 0.4837, 0.6836, 0.5805], ["Zr", 0.1735, 0.1566, 0.7435], ["O", 0.5493, 0.6864, 0.755], ["O", 0.9315, 0.7745, 0.6867], ["O", 0.5522, 0.7323, 0.6621], ["O", 0.6436, 0.8655, 0.5356], ["O", 0.9644, 0.7982, 0.9561], ["O", 0.5693, 0.4147, 0.5152], ["O", 0.5352, 0.4492, 0.6001], ["O", 0.6987, 0.2347, 0.8634], ["Zr", 0.382, 0.8482, 0.9179], ["Zr", 0.1199, 0.6207, 0.6444], ["O", 0.5168, 0.3799, 0.8408], ["O", 0.2944, 0.4868, 0.7234], ["O", 0.794, 0.9969, 0.5969], ["O", 0.0147, 0.534, 0.9079], ["O", 0.6108, 0.3938, 0.7022], ["O", 0.1112, 0.462, 0.6613], ["O", 0.4131, 0.1743, 0.8477], ["O", 0.3249, 0.7379, 0.5247], ["O", 0.0822, 0.2064, 0.969], ["Ta", 0.8768, 0.3577, 0.5546], ["Zr", 0.8649, 0.1319, 0.7374], ["O", 0.3899, 0.9707, 0.8718], ["Zr", 0.0946, 0.7062, 0.9092], ["O", 0.9041, 0.2911, 0.7013], ["O", 0.4394, 0.8965, 0.4882], ["O", 0.772, 0.9831, 0.9443], ["Ta", 0.9086, 0.6693, 0.74], ["O", 0.9733, 0.0242, 0.9216], ["O", 0.1099, 0.992, 0.8246], ["O", 0.6156, 0.6555, 0.9803]]}, "structure_after_r2scan": {"lattice_angstrom": [[11.771, 0.0, 0.0], [0.0, 11.771, 0.0], [0.0, 0.0, 31.337]], "sites_fractional": [["Al", 0.9776, 0.9999, 0.4702], ["In", 0.2603, 0.2482, 0.4593], ["Al", 0.0468, 0.5105, 0.4935], ["In", 0.249, 0.7555, 0.4608], ["Al", 0.5212, 0.9956, 0.462], ["In", 0.7007, 0.2186, 0.4662], ["Al", 0.4977, 0.5273, 0.4862], ["In", 0.7222, 0.7123, 0.4665], ["As", 0.1087, 0.3825, 0.4284], ["As", 0.3928, 0.1183, 0.4182], ["As", 0.0966, 0.8748, 0.423], ["As", 0.3915, 0.6244, 0.4214], ["As", 0.6001, 0.3827, 0.4241], ["As", 0.8763, 0.1344, 0.4241], ["As", 0.6274, 0.8649, 0.4169], ["As", 0.8923, 0.609, 0.4286], ["Al", 0.9986, 0.2526, 0.3774], ["In", 0.2424, 0.995, 0.3758], ["Al", 0.9888, 0.7404, 0.377], ["In", 0.2495, 0.5004, 0.377], ["Al", 0.5031, 0.255, 0.3743], ["In", 0.7556, 0.0031, 0.3744], ["Al", 0.5, 0.7484, 0.3739], ["In", 0.7502, 0.4959, 0.378], ["As", 0.1142, 0.125, 0.3287], ["As", 0.3858, 0.375, 0.3287], ["As", 0.1142, 0.625, 0.3287], ["As", 0.3858, 0.875, 0.3287], ["As", 0.6142, 0.125, 0.3287], ["As", 0.8858, 0.375, 0.3287], ["As", 0.6142, 0.625, 0.3287], ["As", 0.8858, 0.875, 0.3287], ["Al", 0.0, 0.0, 0.2817], ["In", 0.25, 0.25, 0.2817], ["Al", 0.0, 0.5, 0.2817], ["In", 0.25, 0.75, 0.2817], ["Al", 0.5, 0.0, 0.2817], ["In", 0.75, 0.25, 0.2817], ["Al", 0.5, 0.5, 0.2817], ["In", 0.75, 0.75, 0.2817], ["As", 0.1142, 0.375, 0.2348], ["As", 0.3858, 0.125, 0.2348], ["As", 0.1142, 0.875, 0.2348], ["As", 0.3858, 0.625, 0.2348], ["As", 0.6142, 0.375, 0.2348], ["As", 0.8858, 0.125, 0.2348], ["As", 0.6142, 0.875, 0.2348], ["As", 0.8858, 0.625, 0.2348], ["Al", 0.0, 0.25, 0.1878], ["In", 0.25, 0.0, 0.1878], ["Al", 0.0, 0.75, 0.1878], ["In", 0.25, 0.5, 0.1878], ["Al", 0.5, 0.25, 0.1878], ["In", 0.75, 0.0, 0.1878], ["Al", 0.5, 0.75, 0.1878], ["In", 0.75, 0.5, 0.1878], ["As", 0.1142, 0.125, 0.1409], ["As", 0.3858, 0.375, 0.1409], ["As", 0.1142, 0.625, 0.1409], ["As", 0.3858, 0.875, 0.1409], ["As", 0.6142, 0.125, 0.1409], ["As", 0.8858, 0.375, 0.1409], ["As", 0.6142, 0.625, 0.1409], ["As", 0.8858, 0.875, 0.1409], ["Al", 0.9992, 0.0026, 0.0921], ["In", 0.2548, 0.2469, 0.0935], ["Al", 0.9978, 0.5016, 0.0952], ["In", 0.2504, 0.7492, 0.0942], ["Al", 0.5016, 0.0003, 0.0953], ["In", 0.75, 0.252, 0.0932], ["Al", 0.5027, 0.4902, 0.0931], ["In", 0.7506, 0.753, 0.0944], ["As", 0.1166, 0.3795, 0.0512], ["As", 0.3999, 0.1294, 0.0465], ["As", 0.1229, 0.8816, 0.0438], ["As", 0.3803, 0.611, 0.0499], ["As", 0.6133, 0.3669, 0.0426], ["As", 0.8797, 0.1262, 0.0439], ["As", 0.6105, 0.8754, 0.0477], ["As", 0.8873, 0.6286, 0.0469], ["Al", 0.9905, 0.2741, 0.0046], ["In", 0.3129, 0.9578, 0.0071], ["Al", 0.0197, 0.7379, 0.002], ["In", 0.2196, 0.5228, 0.0013], ["Al", 0.4969, 0.2437, 0.9873], ["In", 0.7046, 0.036, 0.0023], ["Al", 0.5056, 0.7274, 0.0065], ["In", 0.7327, 0.5201, 0.0033], ["O", 0.9987, 0.1659, 0.7704], ["Ta", 0.1106, 0.1685, 0.5391], ["O", 0.6556, 0.5563, 0.8517], ["O", 0.7442, 0.2631, 0.5347], ["Zr", 0.6808, 0.3791, 0.8322], ["O", 0.0547, 0.4112, 0.8091], ["Zr", 0.6199, 0.6266, 0.9116], ["Zr", 0.4489, 0.069, 0.5983], ["Ta", 0.8551, 0.8609, 0.9149], ["O", 0.5553, 0.0571, 0.779], ["O", 0.1635, 0.6139, 0.8618], ["O", 0.0879, 0.086, 0.4887], ["O", 0.8592, 0.5184, 0.7154], ["O", 0.4318, 0.2903, 0.671], ["Ta", 0.3821, 0.3998, 0.9298], ["O", 0.5059, 0.21, 0.5695], ["Ta", 0.5449, 0.5948, 0.6234], ["O", 0.456, 0.5353, 0.6709], ["O", 0.3975, 0.9969, 0.9485], ["Ta", 0.4236, 0.0126, 0.7501], ["O", 0.9875, 0.8182, 0.7618], ["O", 0.741, 0.7072, 0.7324], ["O", 0.7009, 0.6072, 0.6217], ["O", 0.8334, 0.7861, 0.6012], ["Zr", 0.0281, 0.3106, 0.6593], ["O", 0.8155, 0.9498, 0.8607], ["Zr", 0.6747, 0.6463, 0.7948], ["Zr", 0.1517, 0.4505, 0.8672], ["Zr", 0.7664, 0.3828, 0.7279], ["O", 0.6742, 0.2781, 0.6237], ["O", 0.9261, 0.391, 0.9796], ["O", 0.6969, 0.8908, 0.6881], ["Ta", 0.0586, 0.8645, 0.7052], ["O", 0.0587, 0.5836, 0.7456], ["Zr", 0.9463, 0.2807, 0.8221], ["Ta", 0.7893, 0.8819, 0.5519], ["O", 0.1224, 0.3244, 0.7299], ["O", 0.9112, 0.9985, 0.6995], ["O", 0.0944, 0.2112, 0.6036], ["O", 0.4987, 0.4975, 0.9198], ["O", 0.5394, 0.0858, 0.6507], ["O", 0.7443, 0.4565, 0.5681], ["O", 0.3962, 0.367, 0.9884], ["Ta", 0.0375, 0.1513, 0.9127], ["O", 0.9233, 0.495, 0.5272], ["O", 0.1167, 0.025, 0.5695], ["Zr", 0.6688, 0.9757, 0.8181], ["O", 0.3265, 0.9577, 0.7892], ["O", 0.3691, 0.5061, 0.5142], ["O", 0.8174, 0.0096, 0.7837], ["O", 0.4509, 0.9165, 0.5741], ["O", 0.6008, 0.1434, 0.9651], ["Ta", 0.5941, 0.2302, 0.6689], ["Ta", 0.4335, 0.4131, 0.708], ["O", 0.297, 0.0602, 0.6273], ["O", 0.805, 0.2873, 0.7819], ["O", 0.7519, 0.7454, 0.9076], ["O", 0.7019, 0.1856, 0.7106], ["O", 0.2123, 0.8024, 0.9127], ["Ta", 0.3732, 0.3098, 0.82], ["O", 0.9835, 0.264, 0.5262], ["O", 0.84, 0.3915, 0.8593], ["O", 0.8867, 0.9434, 0.5098], ["Ta", 0.1553, 0.4592, 0.7581], ["O", 0.6494, 0.8177, 0.8065], ["O", 0.8082, 0.7199, 0.5277], ["O", 0.2365, 0.6059, 0.5988], ["O", 0.2609, 0.4395, 0.8066], ["O", 0.431, 0.3325, 0.763], ["O", 0.9761, 0.8062, 0.871], ["Zr", 0.7802, 0.1124, 0.896], ["O", 0.9834, 0.6157, 0.6066], ["O", 0.1806, 0.1088, 0.8937], ["O", 0.2363, 0.1966, 0.8005], ["O", 0.1438, 0.9801, 0.7293], ["O", 0.7602, 0.4956, 0.9345], ["O", 0.2994, 0.3531, 0.8759], ["Ta", 0.1406, 0.0621, 0.6278], ["O", 0.5617, 0.6634, 0.4987], ["O", 0.9194, 0.3471, 0.6099], ["O", 0.145, 0.4541, 0.5328], ["O", 0.6072, 0.0878, 0.4882], ["Ta", 0.4773, 0.7962, 0.5334], ["O", 0.4707, 0.8868, 0.7191], ["O", 0.1364, 0.6356, 0.4957], ["O", 0.115, 0.6515, 0.9744], ["O", 0.8531, 0.6497, 0.7964], ["O", 0.6868, 0.47, 0.7766], ["O", 0.106, 0.1575, 0.6784], ["Ta", 0.893, 0.4112, 0.9205], ["O", 0.04, 0.3133, 0.8854], ["Zr", 0.9585, 0.9142, 0.818], ["Zr", 0.8326, 0.6149, 0.5782], ["Ta", 0.2462, 0.5752, 0.539], ["Ta", 0.6044, 0.3402, 0.5636], ["O", 0.1518, 0.7483, 0.6862], ["Ta", 0.5918, 0.7777, 0.7132], ["Zr", 0.2567, 0.0488, 0.8403], ["O", 0.3339, 0.1225, 0.724], ["O", 0.9331, 0.1391, 0.857], ["Zr", 0.4767, 0.0902, 0.9038], ["O", 0.0553, 0.9322, 0.6462], ["O", 0.2522, 0.2207, 0.526], ["O", 0.3947, 0.8016, 0.9815], ["O", 0.8628, 0.2378, 0.9266], ["O", 0.6153, 0.0213, 0.878], ["O", 0.4453, 0.2448, 0.9298], ["O", 0.4986, 0.7348, 0.8989], ["Zr", 0.8295, 0.8991, 0.6528], ["O", 0.2401, 0.4786, 0.9355], ["O", 0.4829, 0.6808, 0.58], ["Zr", 0.1648, 0.1499, 0.7426], ["O", 0.5412, 0.6663, 0.7536], ["O", 0.9228, 0.7643, 0.6871], ["O", 0.5444, 0.7277, 0.6624], ["O", 0.6387, 0.8628, 0.5357], ["O", 0.9527, 0.7872, 0.9553], ["O", 0.5621, 0.411, 0.5143], ["O", 0.5284, 0.4462, 0.599], ["O", 0.6991, 0.2142, 0.8561], ["Zr", 0.3741, 0.8364, 0.9172], ["Zr", 0.1166, 0.6157, 0.6426], ["O", 0.5103, 0.3647, 0.8412], ["O", 0.2889, 0.4792, 0.7236], ["O", 0.79, 0.9889, 0.5982], ["O", 0.0045, 0.5227, 0.9068], ["O", 0.6053, 0.3833, 0.7028], ["O", 0.103, 0.4591, 0.6615], ["O", 0.4034, 0.1631, 0.8476], ["O", 0.3216, 0.7321, 0.524], ["O", 0.0723, 0.1996, 0.9678], ["Ta", 0.8717, 0.3552, 0.5541], ["Zr", 0.8568, 0.1236, 0.7363], ["O", 0.3794, 0.9604, 0.8716], ["Zr", 0.0848, 0.6961, 0.9082], ["O", 0.8973, 0.2807, 0.6995], ["O", 0.4372, 0.8912, 0.4868], ["O", 0.7597, 0.9702, 0.9429], ["Ta", 0.9017, 0.661, 0.7402], ["O", 0.9603, 0.0147, 0.9216], ["O", 0.1028, 0.9832, 0.8217], ["O", 0.6098, 0.6483, 0.979]]}, "definitions": "The barrier for holes is the channel's valence edge less the insulator's, and that for electrons is the insulator's conduction edge less the channel's. By our own rule, the glass's valence edge passes over one filled level for every 20 anions, which in oxides usually puts it 0.2 to 0.7 eV under the highest, and with nitrogen can put it further. Its conduction edge passes over up to as many empty levels that are spread over fewer than ten atoms.", "run_times": ["r²SCAN and HSE06 on the channel's crystal in our DFT code (8 atoms): 322 s on 16 vCPUs (Intel Xeon).", "melt, quench and vibrations of the glass with PET-MAD, 6 runs (104 atoms): 978 to 2,252 s each on 4 vCPUs (AMD EPYC, Intel Xeon).", "r²SCAN relaxation of the glass in our DFT code, 6 runs (104 atoms): 138 to 628 s each on 16 vCPUs (AMD EPYC, Intel Xeon).", "levels of the glass in our DFT code, once with HSE06 and twice with dielectric-dependent PBE0, 6 runs (104 atoms): 210 to 450 s each on 16 vCPUs (AMD EPYC).", "melt and quench of the insulator on the channel with PET-MAD, 10 runs (230 atoms): 638 to 1,238 s each on 16 vCPUs (AMD EPYC, Intel Xeon).", "r²SCAN relaxation of the stack in our DFT code, 10 runs (230 atoms): 170 to 600 s each on 16 vCPUs (AMD EPYC, Intel Xeon)."]}